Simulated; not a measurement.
{"formula": "Sr3ZnNb2O9", "space_group": "P-3m1", "property": "electric field gradients and quadrupole couplings", "method": {"name": "r²SCAN", "program": "dft", "known_error": "In our tests on 74 crystals, 83 quadrupole couplings of various elements lay typically 10% from the measured ones, and within 25% four times in five, though small ones can be far off."}, "notes": ["The gradients are for atoms at rest. Vzz is the tensor's principal value of largest size. A coupling is the size of eQVzz/h, for the isotope's tabulated quadrupole moment Q (Stone, IAEA, INDC(NDS)-0833, 2021). A site's number counts its element's sites in the structure's order.", "The remaining notes are on the crystal's structure and ground state.", "In a wide-gap oxide of Ti, V, Nb, Ta, Mo or W, the gap in r²SCAN is typically 0 to 15% below the measured edge of absorption, by our tests."], "structure": {"cell": {"a": 5.671, "c": 6.971}, "sites": [["Sr", "1a", 0, 0, 0], ["Sr", "2d", "1/3", "2/3", 0.3349], ["Zn", "1b", 0, 0, 0.5], ["Nb", "2d", "1/3", "2/3", 0.8208], ["O", "3e", 0.5, 0, 0], ["O", "6i", 0.1697, 0.8303, 0.6733]], "relaxed_in": "r²SCAN", "starting_structure": "a calculated one from the Materials Project"}, "values": {"sites": {"Sr1": {"Vzz_1e21_V_per_m2": -0.69, "asymmetry": 0.0, "isotope": "87Sr", "quadrupole_coupling_size_MHz": 5.09, "highest_NQR_line_MHz": 0.848}, "Sr2": {"Vzz_1e21_V_per_m2": 0.53, "asymmetry": 0.0, "isotope": "87Sr", "quadrupole_coupling_size_MHz": 3.89, "highest_NQR_line_MHz": 0.648}, "Zn": {"Vzz_1e21_V_per_m2": -0.53, "asymmetry": 0.0, "isotope": "67Zn", "quadrupole_coupling_size_MHz": 1.55, "highest_NQR_line_MHz": 0.466}, "Nb": {"Vzz_1e21_V_per_m2": 0.99, "asymmetry": 0.0, "Vzz_axis": "along c", "isotope": "93Nb", "quadrupole_coupling_size_MHz": 7.65, "highest_NQR_line_MHz": 1.27}, "O1": {"Vzz_1e21_V_per_m2": 1.0, "asymmetry": 0.11, "isotope": "17O", "quadrupole_coupling_size_MHz": 0.616, "highest_NQR_line_MHz": 0.184}, "O2": {"Vzz_1e21_V_per_m2": 0.7, "asymmetry": 0.48, "isotope": "17O", "quadrupole_coupling_size_MHz": 0.432, "highest_NQR_line_MHz": 0.125}}}, "ground_state": {"method": "r²SCAN", "program": "dft", "energy_above_hull_meV_per_atom": 0, "magnetic_order": "none"}, "notes_on_the_results": {"notes": ["By Löwdin's projections, Nb's d orbitals hold 3.12 electrons, and dxy + dx²−y² − (dxz + dyz)/2 − dz² is +0.01, with z along the axis of Vzz. These counts move charge from anions to cations, so they compare only between sites with like neighbours, and to about 0.03 electron. A positive imbalance makes Vzz more positive, but uneven p orbitals, which aren't counted, often outweigh it."]}, "run_times": {"this_property": ["r²SCAN single point with electric field gradients (15 atoms, 243 k-points): 11 s on 4 vCPUs (AMD EPYC).", "r²SCAN single point (15 atoms, 243 k-points): 11 s on 4 vCPUs (AMD EPYC).", "Together these used 88 vCPU-seconds."]}}